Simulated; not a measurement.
{"formula": "FeV2O6", "space_group": "C2/c", "property": "effective masses", "method": {"name": "r²SCAN+U without spin–orbit coupling or phonons, as the bare bands' conductivity masses, averaged over each edge's carriers at 300 K", "program": "The DFT code and BoltzTraP2 26.3.1"}, "notes": ["A carrier's mass is the harmonic mean over directions.", "The distance to the next band is the least at one k-point, among the states within 0.1 eV of the edge.", "The moments are held in their order, which a real crystal may have lost at 300 K. Another order, even of nearly the same energy, can halve or double a heavy mass.", "Values are capped at 50 mₑ. A heavier mass is only rough, and the interpolation's noise can make it far too light.", "These masses can depend strongly on the U, and with the same U two codes differed by a quarter in one of our tests. Real carriers in such a crystal may hop as small polarons, which are left out.", "The remaining notes are on the crystal's structure and ground state.", "In our tests on oxides, the gap in r²SCAN with a U missed measured ones by 0.5 eV on average, and was about as often too wide as too narrow.", "r²SCAN+U can choose the wrong magnetic order, or give one to a crystal that really has none."], "caution": "Some of these results are doubtful; see the notes after them.", "structure": {"cell": {"a": 9.964, "b": 9.056, "c": 5.803, "beta": 110.42}, "sites": [["Fe", "4e", 0, 0.086, 0.25], ["V", "8f", 0.2021, 0.4101, 0.2413], ["O", "8f", 0.1177, 0.0797, 0.647], ["O", "8f", 0.1388, 0.4917, 0.946], ["O", "8f", 0.1458, 0.238, 0.2225]], "relaxed_in": "r²SCAN+U (U = 2.5 eV on Fe and 1 eV on V)", "starting_structure": "a calculated one from the Materials Project"}, "values": {"electron_mass_mₑ": 8.5, "electron_masses_by_direction_mₑ": {"at 20° from c": 4.0, "at 20° from the normal to the bc plane": 14, "along b": 30}, "electron_density_of_states_mass_mₑ": 13, "effective_density_of_conduction_states_at_300_K_per_cm3": 1.1e+21, "distance_to_the_next_conduction_band_of_its_spin_eV": 0.0, "hole_mass_mₑ": 27, "hole_masses_by_direction_mₑ": {"along c": 9.4, "along b": "over 50", "normal to the bc plane": "over 50"}, "hole_density_of_states_mass_mₑ": 14, "effective_density_of_valence_states_at_300_K_per_cm3": 1.3e+21, "distance_to_the_next_valence_band_of_its_spin_eV": 0.0}, "ground_state": {"method": "r²SCAN+U", "program": "dft", "energy_above_hull_meV_per_atom": 15, "magnetic_order": "antiferromagnetic"}, "notes_on_the_results": {"notes": ["Holes: 9.41 mₑ along c, 270 along b and 470 normal to the bc plane, with a harmonic mean of 26.8. Their density-of-states mass, with all bands and valleys, is 13.7 mₑ. At the edge's own wavevector, the next band of its spin lies 0.10 eV lower. Among the states within 0.1 eV of the edge, that vertical distance falls to zero.", "The magnetic cell is twice as large as the crystal's primitive cell. That folds the bands, so the next band can be the same one, brought from another wavevector."], "on_the_method": {"known_error": "We have no test on magnets or on bands as narrow as its electrons' and holes', whose masses depend strongly on the functional and the U, and whose real carriers often hop as small polarons."}}, "run_times": {"this_property": ["r²SCAN+U single point with band energies, 6 runs (36 atoms, 84 k-points, spin-polarised): from 20 s (bands at 1 k-point) to 3.0 min (bands at 320 k-points) on 16 vCPUs (AMD EPYC), summing to 11 min.", "BoltzTraP2, band interpolation and Boltzmann transport (36 atoms, 22 bands, 410 irreducible k-points): 9 s on 4 vCPUs (Intel Xeon).", "Together these used 2.9 vCPU-hours."]}}